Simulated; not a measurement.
{"formula": "BaDyFe4O7", "space_group": "P1", "property": "lattice thermal conductivity", "of": {"temperature_K": 600}, "method": {"name": "the phonons' Boltzmann equation with three-phonon, four-phonon and isotope scattering but none by spins, and wave-like tunnelling between branches, on forces from r²SCAN+U", "program": "Our DFT code, phono3py 4.13 and FourPhonon 1.3, with our own scripts for the force constants", "known_error": "In our tests near 300 K, some in PBEsol, crystals that were too anharmonic for this method or had imaginary modes came out at 0.3 to 4 times the measured value."}, "notes": ["The crystal is taken as perfectly ordered, and any mixing of its elements on one kind of site, as in a solid solution, would usually lower the conductivity, and greatly if their masses differ widely.", "The forces are those of the ferrimagnetic state that was calculated, at 0 K. Heat that the spins carry is left out, and so is their scattering of phonons. That scattering would lower the lattice's part, above all where the spins are disordered. In our test at 300 K, MnF₂, MnO and MnTe, and NiO and Fe₂O₃ with a U, came out at 0.7 to 1.4 times their measured conductivities, but Cr₂O₃ at 3.4 times.", "An element's sites are numbered in the order in which the structure lists them.", "Wavevectors q are in the reciprocal axes of the conventional cell.", "Our tests of these vibrations against measurement had no crystal with a partly filled 4f shell in the core.", "The remaining notes are on the crystal's structure and ground state.", "Dy is calculated as trivalent, with its 4f electrons held in the core, so their moment and levels are left out. Its PAW file is pslibrary's, regenerated with an added f projector that was set by agreement with VASP.", "In our tests on oxides, the gap in r²SCAN with a U missed measured ones by 0.5 eV on average, and was about as often too wide as too narrow.", "r²SCAN+U can choose the wrong magnetic order, or give one to a crystal that really has none.", "With a U, an order of the d orbitals can distort a crystal far more than it really does."], "caution": "Some of these results are doubtful; see the notes after them.", "values": {"conductivity_W_per_m_K": null}, "structure": {"cell": {"a": 6.166, "b": 6.319, "c": 6.326, "alpha": 118.41, "beta": 118.28, "gamma": 91.64}, "sites": [["Ba", "1a", 0, 0, 0], ["Dy", "1a", 0.2619, 0.759, 0.4994], ["Fe", "1a", 0.1282, 0.3603, 0.7472], ["Fe", "1a", 0.6144, 0.8694, 0.2494], ["Fe", "1a", 0.6202, 0.3909, 0.7], ["Fe", "1a", 0.6507, 0.3621, 0.2404], ["O", "1a", 0.0023, 0.0027, 0.5671], ["O", "1a", 0.0175, 0.5271, 0.0004], ["O", "1a", 0.0407, 0.4389, 0.4701], ["O", "1a", 0.4431, 0.0303, 0.4478], ["O", "1a", 0.5023, 0.4904, 0.981], ["O", "1a", 0.5359, 0.9899, 0.9817], ["O", "1a", 0.5822, 0.5855, 0.53]], "relaxed_in": "r²SCAN+U (U = 2.5 eV on Fe)", "starting_structure": "a calculated one from the Materials Project"}, "ground_state": {"method": "r²SCAN+U", "program": "our DFT code", "energy_above_hull_meV_per_atom": 50, "magnetic_order_without_4f_moments": "ferrimagnetic", "kind_of_order_is_decided_in_this_method": false}, "notes_on_the_results": {"notes": ["Those differ slightly, which adds to the error of any difference between the runs, and can by itself fail a check.", "The conductivity isn't settled, since in displacements as large as thermal motion's at 600 K the cubic forces are 30.7% of the harmonic ones, and we trust force constants of the lattice at rest only up to 30%. The fitted force constants give no imaginary phonon.", "Its phonons' widths are on average 13.1% of their frequencies, where we trust this perturbation theory only up to 8%. The solution itself came to 0.98 W/(m K), as a mean over directions. That and the figures below may be far off, and count as no values. In our tests, crystals that were too anharmonic mostly came out at 0.4 to 0.9 times their measured conductivities, but CuI at 4 times. The force constants were fitted to the forces in 142 randomly displaced supercells, with Born charges found by perturbation theory in our DFT code with PBEsol+U, on the crystal as relaxed in that, with a U of 3.5 eV on Fe.", "By direction, the solution came to 0.85 W/(m K) along a, 1.07 along b and 0.94 along c, and its principal values are 0.84, 0.97 and 1.13. The lowest lies 10° from a.", "The heat capacity is 2.83 MJ/(m³ K). In displacements as large as classical thermal motion's, the cubic forces are 31% of the harmonic ones. The strongest bonds set that figure, which says little of a loosely held atom. Over all the modes, most of which carry little heat, the phonons' widths are on average 13.1% of their frequencies. Four-phonon collisions make 25% of the scattering of those that carry the heat.", "Half of the heat is carried by phonons below 44 cm⁻¹, and nine tenths below 258, in a spectrum that reaches 645. Half is carried by free paths of over 3.5 nm, in modes that hold 0.56% of the heat capacity. Half is carried by phonons that are faster than 2.2 km/s, and half by those that live longer than 1.6 ps. These medians follow whichever modes still carry the heat, so more scattering can raise them.", "By frequency, in steps of 50 cm⁻¹ from zero, the shares of the heat are 58, 16, 11, 3, 2, 1, 1, 2 and 2%, with 5% above 450. By branch, counted from the lowest at each wavevector, the first 6 carry 18, 28, 21, 2, 2 and 1%, and the other 33 together 27%.", "These are the 8 modes with the largest shares of the heat on this mesh of 729 wavevectors, each with its number of equivalent wavevectors, its frequency, speed and lifetime, and their joint share: branch 3 at q = (0, 1/9, 0), ×2, 40 cm⁻¹, 5.6 km/s, 4.5 ps, 4.3%; branch 3 at q = (0, 0, 1/9), ×2, 44 cm⁻¹, 5.3 km/s, 3.9 ps, 3.2%; branch 3 at q = (1/9, 0, 0), ×2, 38 cm⁻¹, 5.0 km/s, 4.2 ps, 3.2%; branch 3 at q = (0, 1/9, −1/9), ×2, 39 cm⁻¹, 5.1 km/s, 3.2 ps, 2.6%; branch 2 at q = (0, 1/9, 0), ×2, 19 cm⁻¹, 2.5 km/s, 12 ps, 2.3%; branch 2 at q = (1/9, −1/9, 0), ×2, 22 cm⁻¹, 2.7 km/s, 9.8 ps, 2.1%; branch 1 at q = (0, 1/9, −1/9), ×2, 15 cm⁻¹, 2.6 km/s, 8.7 ps, 1.9%; branch 3 at q = (1/9, 1/9, −1/9), ×2, 41 cm⁻¹, 4.6 km/s, 2.6 ps, 1.6%. The modes nearest Γ also stand for the longer waves that the mesh misses, so their shares, and those of the lowest frequencies, depend on the mesh. The four-phonon rates are sampled at random, so the lifetime and share of a mode that is scattered mostly that way can be far off.", "It would be 14% higher without four-phonon scattering, the same with one isotope of each element, and the same by relaxation times, which treat every collision as resisting the flow. Tunnelling between modes gives 62% of it, or 0.61 W/(m K), which is left out of the shares of the heat above. Our own correction for the longest sound waves, which phono3py's mesh samples poorly, gives 6% of the conductivity. In grains of 100 nm, whose walls scatter every phonon, it is 0.95 W/(m K), or 97% as much. That includes 0.61 W/(m K) of tunnelling, which was calculated again with the walls' scattering added to the modes' widths. Of the heat in those grains, tunnelling aside, half is carried below 46 cm⁻¹ and nine tenths below 288, and the lowest three branches carry 65%. With tunnelling, the conductivity within such a grain is 0.83 W/(m K) along a, 1.03 along b and 0.91 along c. Tunnelling isn't calculated again for the mean values without four-phonon scattering and with one isotope of each element, but is held at 0.61 W/(m K).", "By the fitted force constants, the lowest optical mode at Γ is 59 cm⁻¹, with 37% of its kinetic energy on O (25% on O2), 32% on Fe and 27% on Ba; and the lowest mode of the waves that double the cell, at q = (0, 0, 1/2), is 35 cm⁻¹, with 57% of its kinetic energy on Ba, 19% on O and 17% on Fe. Under 40 cm⁻¹ the fit can be off by tens of cm⁻¹, and can hide a weak instability. A mode can be low because its atoms are heavy, so these shares needn't show which atom is held most loosely.", "At 600 K its phonons are strongly damped. Heat then also shifts their frequencies, which is left out, and can change the value by a third or more. The 4f levels of Dy, which scatter phonons and hold heat in a real crystal, are left out.", "A separate calculation of its harmonic spectrum, by frozen waves, found no imaginary mode at its own wavevectors.", "The remaining notes are on the crystal's structure and ground state.", "The crystal's relaxation began in space group I-4 with 13 atoms in the primitive cell, and didn't keep that symmetry.", "Another structure of this formula, one from the Materials Project in space group P2_1, lies 5 meV per atom below the crystal.", "The lowest calculated mixture of competing phases rests on the fitted energy of Fe, with which that metal's compounds are usually off by 0.1 eV for each of its atoms, and seldom by over 0.3. Alloys and other metal-rich compounds of Fe are left out in r²SCAN+U, and one of them might lower the mixture.", "The magnetic order is undecided, since the lowest states are too close to rank with confidence."]}, "run_times": {"this_property": ["Drawing of randomly displaced supercells: 5 s on 4 vCPUs (Intel Xeon).", "Our DFT code, r²SCAN+U single point, 145 runs (spin-polarised): from 33 s (78 atoms, 6 k-points) to 14 min (78 atoms, 12 k-points) on 16 vCPUs, summing to 8.0 h.", "Our DFT code, r²SCAN+U single point, with its SCF unconverged (130 atoms, 6 k-points, spin-polarised): 27 min on 16 vCPUs (AMD EPYC).", "Our DFT code, r²SCAN+U single point (130 atoms, 6 k-points, spin-polarised): 60 min on 32 vCPUs (Intel Xeon).", "Our DFT code, PBEsol+U single point, 4 runs (spin-polarised): from 30 s (26 atoms, 32 k-points) to 3.2 min (26 atoms, 108 k-points) on 16 vCPUs, summing to 5.3 min.", "Our DFT code, PBEsol+U search for the lowest filling of the orbitals (26 atoms, 12 k-points, spin-polarised, light settings): 2.9 min on 4 vCPUs (Intel Xeon).", "Our DFT code, PBEsol+U relaxation (26 atoms, 32 k-points, spin-polarised, 8 steps): 8.5 min on 16 vCPUs (Intel Xeon).", "Our DFT code, PBEsol+U single point with band energies, 3 runs (13 atoms, 6×6×6 k-mesh, spin-polarised): from 59 s (bands at 15 k-points) to 85 s (bands at 228 k-points) on 16 vCPUs (Intel Xeon), summing to 3.6 min.", "Our DFT code, PBEsol+U DFPT permittivity and Born charges with their ground state (13 atoms, 5×5×5 k-mesh, 6×6×6 k-mesh for the field's response in a reduced basis, spin-polarised): 4.9 min on 16 vCPUs (Intel Xeon).", "phono3py and FourPhonon, phonon Boltzmann transport with three-phonon scattering and randomly sampled four-phonon processes, after a fit of force constants to given forces (13 atoms, 729 three-phonon q-points): 18 min on 16 vCPUs (AMD EPYC).", "Together these used 179 vCPU-hours."]}}